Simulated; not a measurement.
{"formula": "ScNi4Ag", "space_group": "F-43m", "property": "relaxed structure and formation energy", "method": {"name": "r²SCAN", "program": "dft", "known_error": "On magnetic metals in our tests, it missed measured formation enthalpies by 0.08 eV per atom and volumes by 2% on average. Its competing phases and elements may have used any of our builds. Put on one zero, their energies agreed within 0.13 meV per atom in nine of ten, but about one magnetic run in fifty ended in another state."}, "notes": ["A learned potential took the relaxation's first steps, and DFT finished it. No distortion of lower symmetry was looked for, except any that an order of spins or orbitals brings, so the crystal may be unstable against one.", "The hull is built from a list of measured and predicted phases of these elements, in the same method. Most of those were relaxed by a learned potential and then loosely by DFT, which in a few left the potential's cell as it was.", "In our tests the cohesive energies of 22 transition metals missed by 0.4 eV per atom on average, and a compound carries its elements' errors in proportion.", "The states at the Fermi level are averaged over about 0.1 eV.", "The formation energy is relative to hcp Sc (ferromagnetic in r²SCAN, unlike the real metal; the moments lower that metal by about 40 meV per Sc atom), ferromagnetic fcc Ni and fcc Ag.", "Our list of phases has no other structure of this formula, so none was compared."], "caution": "Some of these results are doubtful; see the notes after them.", "values": {"formation_energy_eV_per_atom": -0.273, "energy_above_hull_meV_per_atom": 1, "cohesive_energy_eV_per_atom": 4.52, "band_gap_eV": 0.0, "states_at_fermi_level_per_eV_per_atom": 0.79, "unenhanced_sommerfeld_coefficient_mJ_per_K2_per_mol_of_atoms": 1.85, "density_g_per_cm3": 8.29, "volume_Å3_per_atom": 12.94, "magnetic_order": "ferromagnetic", "kind_of_order_is_decided_in_this_method": true, "net_moment_μB_per_formula_unit": 1.28, "dimensions_of_bonding": 3, "is_polar": false, "nearest_neighbours_Å": {"Ni–Ni": 2.39, "Ni–Ag": 2.81, "Sc–Ni": 2.81}, "neighbours": {"Sc": "12 Ni at 2.81 Å and 4 Ag at 2.93 Å", "Ni": "6 Ni (3 at 2.39 and 3 at 2.40 Å), 3 Ag at 2.81 Å and 3 Sc at 2.81 Å [icosahedron]", "Ag": "12 Ni at 2.81 Å and 4 Sc at 2.93 Å"}, "lowest_mixture_of_other_formulas": [{"formula": "ScNi4", "space_group": "C2/m", "share_of_atoms": 0.833, "formation_energy_eV_per_atom": -0.329, "structure_is_by_analogy": true}, {"formula": "Ag", "share_of_atoms": 0.167}], "energy_above_that_mixture_meV_per_atom": 1}, "structure": {"cell": {"a": 6.771}, "sites": [["Sc", "4a", 0, 0, 0], ["Ni", "16e", 0.6247, 0.6247, 0.6247], ["Ag", "4c", 0.25, 0.25, 0.25]], "relaxed_in": "r²SCAN", "before_relaxation": {"source": "a calculated one from the Open Quantum Materials Database", "space_group": "F-43m", "cell": {"a": 6.82}, "sites": [["Sc", "4a", 0, 0, 0], ["Ni", "16e", 0.6249, 0.6249, 0.6249], ["Ag", "4c", 0.25, 0.25, 0.25]]}}, "notes_on_the_results": {"notes": ["The relaxed crystal is itself among the listed phases, one built by analogy with a form of ScNi₄Au.", "DFT often gives a metal weak moments that the real one lacks, so this one's may not be real."]}, "run_times": {"relaxation_and_ground_state": ["The learned potential PET-OMat, first guess at the structure, which DFT may not use (6 atoms): 8 s on 4 vCPUs (Intel Xeon).", "r²SCAN single point, 12 runs: from 6 s (6 atoms, 8×8×8 k-mesh, light settings) to 40 s (12 atoms, 256 k-points, spin-polarised, light settings) on 4 vCPUs (AMD EPYC), summing to 3.8 min.", "r²SCAN relaxation (6 atoms, 8×8×8 k-mesh, spin-polarised, 5 steps): 19 s on 4 vCPUs (AMD EPYC).", "r²SCAN single point with band energies (6 atoms, 11×11×11 k-mesh, bands at 108 k-points, spin-polarised): 25 s on 4 vCPUs (AMD EPYC).", "Together these used 19 vCPU-minutes."]}}